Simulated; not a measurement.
{"formula": "Ca2Ag2Ga3", "space_group": "C2/m", "property": "optical response and colour of a metal", "method": {"name": "r²SCAN", "program": "dft", "known_error": "In our tests on 21 metals, its reflectance near 633 nm missed the measured one by 4 percentage points in the median, but by 19 to 28 in copper, TiN and AuAl₂, and in an earlier test by 38 in VN."}, "notes": ["The spectrum is that of independent particles, without local fields or spin–orbit coupling. The free electrons' damping isn't calculated, but taken as 0.1 eV. The transitions between bands are smeared by 0.1 eV, and their lifetimes, which would smooth peaks and dips, are left out.", "A reflectance is a flat surface's at normal incidence, and the colour is that of its mirror reflection in daylight. They and ε are means over polarisations. The film is free-standing and has that mean ε, and the sunlight is AM1.5G. The sphere is far smaller than the wavelength, and a value for a range is a mean over photon energy.", "r²SCAN puts the filled d bands of Ag too high, so any transitions from them begin too low, in a true metal by some tenths of an eV.", "The lowest plasmon is taken as the first energy at which ε₁ rises through zero with an ε₂ under 2, or under 5 if that zero is sharp. The strongest peak of energy loss can lie far higher. Over 8 eV ε₁ often grazes zero, so the plasmon can be many eV wide, and another zero could have counted. Its energy hasn't been tested against measurement."], "structure": {"cell": {"a": 10.584, "b": 4.519, "c": 6.8, "beta": 115.45}, "sites": [["Ca", "4i", 0.3435, 0, 0.2325], ["Ag", "4i", 0.3663, 0, 0.7636], ["Ga", "2a", 0, 0, 0], ["Ga", "4i", 0.0963, 0, 0.427]], "relaxed_in": "r²SCAN", "starting_structure": "a calculated one from the Alexandria database"}, "values": {"unscreened_plasma_energy_of_free_electrons_eV": 4.68, "least_unscreened_plasma_energy_over_polarisations_eV": 4.56, "polarisation_of_plasmon_and_onset": "none, as they are those of the mean ε", "lowest_plasmon_eV": 12.08, "interband_onset_eV": null, "reflectance_percent": {"450 nm": 63, "550 nm": 63, "633 nm": 63, "650 nm": 63}, "permittivity_at_633_nm": {"ε1": -8.9, "ε2": 19}, "interband_ε2": {"0.5 eV": 70, "0.75 eV": 56, "1 eV": 43, "1.25 eV": 30, "1.5 eV": 22, "2 eV": 18, "3 eV": 7.7, "5 eV": 5.0}, "plasmonic_quality_−ε1/ε2_at_633_nm": 0.48, "colour_CIELAB": {"L*": 83, "a*": 0, "b*": 1, "C*": 1}, "sunlight_absorbed_by_an_opaque_piece_percent": 33, "daylight_through_a_10_nm_film_percent": 26, "width_of_hyperbolic_range_eV": 0.0, "absorption_of_a_small_sphere_in_water_um2_per_um3": {"400 to 700 nm": 19, "700 to 1350 nm": 4.9}, "mean_interband_ε2_from_800_to_2500_nm": 42}, "ground_state": {"method": "r²SCAN", "program": "dft", "energy_above_hull_meV_per_atom": 92, "magnetic_order": "none"}, "notes_on_the_results": {"notes": ["The free electrons' plasma energy is 4.68 eV (4.9 along b, 4.6 nearly perpendicular to the ab plane and 4.6 at 9° from a). With the transitions between bands, the lowest plasmon lies at 12.08 eV, where the mean ε₁ rises through zero and ε₂, with the free electrons' part, is 0.57.", "The mean ε₂ of the transitions between bands is already over 1 at 0.3 eV, the lowest energy that is looked at, so no onset is given. A clear window, in which it stays under 1 just above the plasmon, is looked for only where the plasmon lies under 5 eV.", "At 633 nm, by axis, ε is −14 + 20i at 52° from c, −6.4 + 15i at 26° from a and −6.3 + 21i along b. Depending on the polarisation, the reflectance runs from 59 to 69%, a contrast of 10 points.", "The absorption of a small sphere of it in water has no strong, clear peak between 0.5 and 5 eV, but rises to 104 μm² per μm³ by 5 eV. The sphere's plasmon needs ε₁ near −3.5 and a small ε₂."]}, "run_times": {"this_property": ["r²SCAN single point with independent-particle optics (7 atoms, 480 k-points, 240-point k-mesh for the optics, 103 bands, k·p interpolation between the k-points): 2.1 min on 4 vCPUs (Intel Xeon)."]}}